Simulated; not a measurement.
{"formula": "Pr3NbO7", "space_group": "Cmcm", "property": "surface energy and band edges", "of": {"face": "(0 0 1)", "termination": "half a plane of PrNb, with 2 O at 0.28 Å beneath it as cut"}, "method": {"name": "r²SCAN on a slab, with HSE06 for the band edges that are marked so", "program": "our DFT code", "known_error": "In our tests on ten faces, ionisation energies were on average 0.4 eV off in HSE06 and 0.8 in r²SCAN, and up to 1.1 and 1.7 too low (MgO), and seven faces' affinities 0.3 and 0.4 eV off on average, and up to 0.9 and 1.2; the surface energy is untested."}, "notes": ["The cut leaves half of one plane on each side, and a face that ends in a whole plane can have very different values.", "The cut breaks 19.2 Pr–O (2.42 to 2.76 Å) and 7.2 Nb–O (1.99 to 2.00 Å) bonds per nm², for the two new faces together.", "The band edges leave out the 4f levels of Pr, which may really lie in the gap and set the ionisation energy or the affinity.", "The slab is bare and stoichiometric. A learned potential (PET-OMat) chose its cut and starting positions, from which r²SCAN relaxed it, with its middle held. A reconstruction may have been missed.", "The remaining notes are on the crystal's structure and ground state.", "Pr is calculated as trivalent, with its 4f electrons held in the core, so their moment and levels are left out. Its PAW file is pslibrary's, regenerated with an added f projector that was set by agreement with VASP.", "Pr's filled 4f level can really lie above the anions' bands, and narrow the gap greatly.", "The gap in r²SCAN is usually too narrow, unless a real 4f level lies inside it."], "caution": "Some of these results are doubtful; see the notes after them.", "values": {"surface_energy_J_per_m2": 1.2, "ionisation_energy_eV": 5.59, "electron_affinity_eV": 2.3, "ionisation_energy_hse06_eV": 6.23, "electron_affinity_hse06_eV": 1.94, "gap_at_face_eV": 3.29, "tensile_surface_stress_averaged_over_directions_N_per_m": 0.1, "outer_atoms_move_out_from_slab_middle_A": {"Pr": -0.26, "Nb": -0.15}}, "structure": {"cell": {"a": 11.085, "b": 7.532, "c": 7.723}, "sites": [["Pr", "4a", 0, 0, 0], ["Pr", "8g", 0.2245, 0.3009, 0.25], ["Nb", "4b", 0, 0.5, 0], ["O", "4c", 0, 0.4304, 0.25], ["O", "8g", 0.1307, 0.0248, 0.25], ["O", "16h", 0.1253, 0.3147, 0.536]], "relaxed_in": "r²SCAN", "starting_structure": "a calculated one from the Materials Project", "slab": {"atoms": 132, "thickness_A": 23.2, "surface_cell": {"a": 7.53, "b": 11.08, "gamma": 90.0}}}, "ground_state": {"method": "r²SCAN", "program": "our DFT code", "energy_above_hull_meV_per_atom": 0, "magnetic_order_without_4f_moments": "none"}, "notes_on_the_results": {"notes": ["Relaxing forms new Nb–O bonds of 1.89 Å in place of severed ones.", "It moves O atoms by up to 3.0 Å, so the values are of a face that has rearranged, and may no longer end as it was cut.", "The surface stress isn't converged with thickness: a thinner slab gives 0.6 N/m.", "Another cut of this face gives 1.24 J/m², as the mean of its two sides."]}, "run_times": {"this_property": ["The learned potential PET-OMat, first guess at the structure, which DFT may not use (22 atoms): 9 s on 4 vCPUs (AMD EPYC).", "The learned potential PET-OMat, screening and relaxations of candidate slabs, 3 runs (at most 128 atoms): from 2.9 min (1 face) to 9.0 min (13 faces) on 16 vCPUs (AMD EPYC), summing to 16 min.", "Our DFT code, r²SCAN relaxation in a fixed cell, 8 runs (cell with vacuum): from 36 s (44 atoms, 9 k-points, 9 steps) to 2.3 min (132 atoms, 6 k-points, 7 steps) on 16 vCPUs, summing to 10 min.", "Our DFT code, r²SCAN single point, 12 runs (cell with vacuum): from 18 s (88 atoms, 2 k-points) to 75 s (132 atoms, 6 k-points) on 16 vCPUs, summing to 7.2 min.", "Our DFT code, r²SCAN single point, 6 runs: from 13 s (22 atoms, 36 k-points) to 32 s (44 atoms, 24 k-points) on 4 vCPUs, summing to 2.2 min.", "Our DFT code, r²SCAN single point with band energies, 4 runs (cell with vacuum): from 50 s (66 atoms, 9 k-points, bands at 13 k-points) to 2.6 min (132 atoms, 6 k-points, bands at 17 k-points) on 16 vCPUs, summing to 7.0 min.", "Our DFT code, r²SCAN single point with band energies (22 atoms, 3×3×3 k-mesh, bands at 1 k-point): 12 s on 4 vCPUs (AMD EPYC).", "Our DFT code, HSE06 single point with band energies (22 atoms, 3×3×3 k-mesh, bands at 4 k-points): 2.8 min on 16 vCPUs (AMD EPYC).", "Our DFT code, HSE06 single point, 2 runs (88 atoms, cell with vacuum): 35 min (4 k-points) and 42 min (2 k-points) on 32 vCPUs (AMD EPYC).", "Our DFT code, HSE06 single point, 2 runs (44 atoms, 4 k-points, cell with vacuum): 7.0 to 9.9 min each on 16 vCPUs (AMD EPYC).", "Together these used 58 vCPU-hours.", "These runs were for 4 cuts of its faces together."]}}